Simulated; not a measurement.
{"title": "Next cycle's ligand exchange, on α-cristobalite SiO₂(101) with 4.9 single silanols per nm²: first InMe₃ binds at O–H and loses Me as CH₄; then H₂O replaces the grafted group's Me with OH, releasing CH₄ (twice); and in this step Ti(OMe)₄ monomer binds at the grafted group's O–H and loses OMe as MeOH", "sort": "next cycle's ligand exchange", "process": "Steps of this sort occur in a precursor's half-cycle of atomic layer deposition. These molecules and this surface are one of many combinations that were calculated for comparison, and need not be a working process.", "equation": "In–O–H* + Ti(OMe)₄ → In–O–Ti(OMe)₃* + MeOH", "notation": "A star marks what is bound to the surface. The atoms before a grafted atom count the surface's hydrogens that its ligands have taken, and it may be bonded to more. Me is methyl and OMe is methoxo. Ti(OMe)₄ arrives as a monomer. Such compounds can form dimers or chains, and the energies leave out what it takes to part those.", "surface": "α-cristobalite SiO₂(101) with 4.9 single silanols per nm², carrying the product of O–H* + InMe₃ → O–InMe₂* + CH₄, and then of O–InMe₂* + H₂O → O–InMe(OH)* + CH₄, and then of O–InMe(OH)* + H₂O → O–In(OH)₂* + CH₄. Its In atom is bonded to one O and one OH of the face's own", "molecules": ["InMe₃, trimethylindium (TMIn)", "H₂O, water", "Ti(OMe)₄, tetramethoxotitanium", "MeOH, methanol"], "series": [{"series": "on α-cristobalite SiO₂(101) with 4.9 single silanols per nm²: first InMe₃ binds at O–H and loses Me as CH₄; then H₂O replaces the grafted group's Me with OH, releasing CH₄ (twice); and in this step TiL₄ binds at the grafted group's O–H and loses L as HL", "what_changes": "the ligand L", "here": "OMe (monomer)"}, {"series": "on α-cristobalite SiO₂(101) with 4.9 single silanols per nm², at a grafted M–OH: Ti(OMe)₄ monomer binds at O–H and loses OMe as MeOH", "what_changes": "the hydroxide or amide that is grafted beneath", "here": "In(OH)₂"}], "method": {"slab": "The slab was cut from the bulk crystal, with two sheets of tetrahedra. Its lowest layers are held at the bulk's places, and their cut bonds are capped with H. Its top was annealed with the learned potential PET-MAD-S 1.6, and r²SCAN+rVV10 then chose among several forms. The cell has r²SCAN+rVV10's own lattice constants. For this record DFT relaxed all but the 40 held atoms of the slab's 116 (InSi₃₂H₁₇O₆₆), in a periodic cell of 12.86 by 12.86 Å at 99° (1.63 nm²) that is 27.5 Å high. Any DFT that went into making the slab beforehand, as for its lattice constants, was done in our DFT code, another plane-wave PAW code.", "dft": "Plane-wave PAW DFT in VASP 6.6.1, with a cutoff of 500 eV, the Γ point alone, Gaussian smearing of 0.01 eV and a dipole correction. Each gas is one molecule in a box, at the same cutoff. The PAW datasets are VASP's C_GW_new, H_GW, In_d, O_GW_new, Si and Ti_sv_GW, whose projectors are applied in real space on slabs. Structures were converged on r²SCAN+rVV10's own forces, to 0.03 eV/Å unless a doubt says otherwise, by our optimiser, in which a learned potential only chooses the next point. Each energy is then a single point from a fresh start, with its total moment held at a whole number. Where a closed shell on a slab had orbitals that polarise easily, or a narrow gap, a start with opposed moments was tried too, and a triplet if that won, if the gap was narrow or, in r²SCAN+rVV10, if one atom had filled and empty levels close together. A molecule with a small gap was tried at other total moments. Other methods began from r²SCAN+rVV10's moments, and on a slab kept an open shell's total. The lowest state is given, and that search can miss a lower one. The values in HSE06-D3(BJ), rev-vdW-DF2 and RPBE are such single points on r²SCAN+rVV10's structures, and not those methods' own minima or saddles. RPBE has no dispersion term, so can put a state that dispersion binds, as it does a large adsorbed molecule, far too high. Short launches in RPBE start each run, seed its spins, and print the charges of r²SCAN+rVV10's orbitals, which they then hold still. Their energies and forces, of which VASP can warn, aren't used.", "search": "Paths were searched with the potential PET-MAD (PET-MAD-S 1.6, learned from r²SCAN without spin), with D3(BJ) added. From 4 choices of reacting atoms it relaxed 288 poses with the bonds half made, tried to climb from 34 of them to saddles, and drove the bonds from 20 other starts, and found 48 paths, repeats included. A second learned potential made 188 further searches for saddles and relaxed 200 poses of the adsorbed gas. The path that is given began as the second potential's proposal. 10 of the lowest paths were then tried in DFT. The record gives one that runs downhill from the gas if there is one, and otherwise the lowest, preferring those without side reactions. Each saddle has a negative curvature in DFT, and was followed down on both sides. A lower path, or another reaction altogether, may exist. Any barrier between the gas and the path's start wasn't searched for in DFT.", "zero_point_terms": "They are harmonic, from the vibrations of 12 atoms at and around the reacting bonds, with all the others held. Each is for r²SCAN+rVV10's own states, and needn't suit a method whose value is between others. None is given for a value whose free molecule isn't wholly among those atoms. DFT's are from central differences of 0.03 Å, which soften the turning of an X–H, so that a free H₂'s or HF's reads up to about 200i cm⁻¹. "}, "known_errors": ["This sort of step missed our check against measurements. Against 4 measured apparent activation energies, of silanes with silica's OH and of water with Al–CH₃, with zero-point terms added, r²SCAN+rVV10 was off by 0.27 eV on average (31% of their mean size), and too low in 2. On the same structures the error was 0.26 eV (30%) in HSE06-D3(BJ), 0.28 eV (33%) in rev-vdW-DF2, 0.48 eV (56%) in RPBE. Of 5 differences over 0.3 eV between those cases, r²SCAN+rVV10 had the right sign in 3, and was off by 0.45 eV (55%) on average. One reference was measured in supercritical CO₂, and one is our slope through two measured rates. No barrier of a metal precursor, or on a nitride, was checked. As a rough test of energies, one molecule's ligand exchanges in r²SCAN+rVV10 released this share of a whole cycle's measured heat, which includes the film's condensation: 72% for Al₂O₃. These checks, and any counts of repeated searches, are from calculations in our DFT code, another code. On our DFT code's structures for 81 cases, VASP's barriers and energies differed from that code's by a mean 0.016 eV in r²SCAN+rVV10 (1.4% of their mean size), by 0.009 eV or less in HSE06-D3(BJ) and RPBE (under 1%), and by 0.031 eV in rev-vdW-DF2 (3%). In the 38 quickest of 64 cases that were repeated whole, r²SCAN+rVV10's values differed by a median 0.013 eV (1%). But three of those searches ended with another path or site, and had values up to fourfold, or 1.5 eV, apart.", "In 97 random steps of this kind, searched with one potential, a second search with twice the tries found a path more than 0.1 eV lower, or one with no barrier, in 16, where barriers averaged 0.9 eV. Three slower ones hadn't ended, and neither search can find a mechanism that wasn't among its routes.", "In our DFT code, a finer k-mesh moved barriers and reaction energies by under 0.01 eV on average (under 1%), and by 0.17 eV at most.", "Energies are electronic ones, extrapolated to no smearing, with no zero-point, thermal or entropy terms and no spin–orbit coupling. They hold for this slab and coverage, and the slab's size wasn't varied for this case."], "doubts": ["Some of these results are doubtful; see the notes after them."], "reacting_bonds": {"site_and_mechanism": "at an OH bonded to one In, with that group's own hydrogen", "bonds_to_form": ["H116–O124", "Ti117–O114"], "bonds_to_break": ["O114–H116"], "bonds_free_to_break_or_stay": ["Ti117–O124"]}, "outcome": "One saddle was found on the path. The path's largest rise is from the adsorbed complex to the products apart.", "values": [{"quantity": "barrier", "definition": "The energy of the saddle less that of the adsorbed complex. The path itself starts 0.32 eV above the latter, and no barrier between those two was calculated.", "eV": {"r²SCAN+rVV10": 0.95, "HSE06-D3(BJ)": 1.01, "rev-vdW-DF2": 0.86, "RPBE": 0.84}, "agreement": "The slab's 3 methods with dispersion span 0.15 eV, or 16% of r²SCAN+rVV10's value.", "zero_point_term_to_add_eV": {"r²SCAN+rVV10": -0.13}}, {"quantity": "saddle's energy from the gas", "definition": "The energy of the saddle less that of the reactants apart. It's negative where the saddle lies below the gas's level.", "eV": {"r²SCAN+rVV10": -1.17, "HSE06-D3(BJ)": -0.99, "rev-vdW-DF2": -0.95, "RPBE": 0.48}, "agreement": "The slab's 3 methods with dispersion agree on the sign, and span 0.22 eV, or 19% of r²SCAN+rVV10's value. RPBE, without dispersion, has the opposite sign to r²SCAN+rVV10."}, {"quantity": "reverse barrier", "definition": "The energy of the saddle less that of the path's end.", "eV": {"r²SCAN+rVV10": 0.5, "HSE06-D3(BJ)": 0.55, "rev-vdW-DF2": 0.47, "RPBE": 0.45}, "agreement": "The slab's 3 methods with dispersion span 0.08 eV, or 16% of r²SCAN+rVV10's value.", "zero_point_term_to_add_eV": {"r²SCAN+rVV10": -0.14}}, {"quantity": "largest rise", "definition": "Each method's own largest rise from one state to a later one, between the reactants and the products, among the states that it calculated. In r²SCAN+rVV10 it's from the adsorbed complex to the products apart.", "eV": {"r²SCAN+rVV10": 1.65, "HSE06-D3(BJ)": 1.53, "rev-vdW-DF2": 1.46, "RPBE": 0.84}, "agreement": "The slab's 3 methods with dispersion span 0.19 eV, or 12% of r²SCAN+rVV10's value.", "zero_point_term_to_add_eV": {"r²SCAN+rVV10": -0.08}}, {"quantity": "adsorption energy", "definition": "The energy of the adsorbed complex less that of the reactants apart. It's negative where the gas binds, before it reacts. Only places near the reacting sites were searched.", "eV": {"r²SCAN+rVV10": -2.12, "HSE06-D3(BJ)": -2.0, "rev-vdW-DF2": -1.81, "RPBE": -0.37}, "agreement": "The slab's 3 methods with dispersion agree on the sign, and span 0.31 eV, or 15% of r²SCAN+rVV10's value. RPBE, without dispersion, has the same sign as r²SCAN+rVV10."}, {"quantity": "reaction energy", "definition": "The energy of the products apart less that of the reactants apart. It's negative where the step releases energy. The surface after was relaxed from this path's end, and may not be in its lowest form.", "eV": {"r²SCAN+rVV10": -0.47, "HSE06-D3(BJ)": -0.46, "rev-vdW-DF2": -0.35, "RPBE": 0.22}, "agreement": "The slab's 3 methods with dispersion agree on the sign, and span 0.12 eV, or 26% of r²SCAN+rVV10's value. RPBE, without dispersion, has the opposite sign to r²SCAN+rVV10."}, {"quantity": "reaction energy to the lowest product found", "definition": "The same equation's energy, to the lowest product of a separate search over sites and conformers, which a learned potential proposed and DFT relaxed. No path to that product was calculated. This case's series take this value. Its route or site, before it relaxed: at an OH on In, with the proton of a neighbour, an OH bonded to one In and one Si, with the protons on and beside the graft free to move. In it O97 is bonded to H101, Si73 and Ti117; H101 is bonded to O97; O104 is bonded to Si81, In110 and Ti117; O105 is bonded to H112 and Si82; O111 is bonded to H113 and In110; H112 is bonded to O105; H113 is bonded to O111; O114 is bonded to H116, Ti117 and In110; H116 is bonded to O114; Ti117 is bonded to O134, O129, O124, O114, O97 and O104. It's the lower of the two in r²SCAN+rVV10, but in RPBE the product of the plain reaction energy lies lower.", "eV": {"r²SCAN+rVV10": -1.18, "HSE06-D3(BJ)": -0.97, "rev-vdW-DF2": -0.87, "RPBE": 0.44}, "agreement": "The slab's 3 methods with dispersion agree on the sign, and span 0.31 eV, or 26% of r²SCAN+rVV10's value. RPBE, without dispersion, has the opposite sign to r²SCAN+rVV10."}, {"quantity": "reaction energy before anything leaves", "definition": "The energy of the path's end less that of the reactants apart.", "eV": {"r²SCAN+rVV10": -1.67, "HSE06-D3(BJ)": -1.54, "rev-vdW-DF2": -1.42, "RPBE": 0.03}, "agreement": "The slab's 3 methods with dispersion agree on the sign, and span 0.25 eV, or 15% of r²SCAN+rVV10's value."}, {"quantity": "desorption energy of what leaves", "definition": "The energy of the products apart less that of the path's end. It includes the surface's relaxation afterwards, and no barrier to it was searched for.", "eV": {"r²SCAN+rVV10": 1.2, "HSE06-D3(BJ)": 1.08, "rev-vdW-DF2": 1.06, "RPBE": 0.19}, "agreement": "The slab's 3 methods with dispersion agree on the sign, and span 0.14 eV, or 12% of r²SCAN+rVV10's value. RPBE, without dispersion, has the same sign as r²SCAN+rVV10.", "zero_point_term_to_add_eV": {"r²SCAN+rVV10": -0.09}}], "rate_constants": {"about": "log₁₀ of rates in s⁻¹ over one saddle at one site, by harmonic transition-state theory. Each takes its method's energies, and r²SCAN+rVV10's quantum vibrations of the atoms that the zero-point terms cover, with those under 50 cm⁻¹ raised to that. The spread is that of the methods with dispersion. It isn't the whole error, since tunnelling, other paths, anharmonic motion and the other atoms' entropy are left out. None is given where a barrier is too low for the theory, or from a molecule that the method binds by under 3kT. They haven't been checked against measurements, and aren't rates of growth or etching.", "tables": [{"of": "From the adsorbed complex over the saddle. The molecule can desorb instead, so this doesn't rank gases by how readily they react. The products lie above this saddle, so the whole step can be far slower.", "rates": [{"celsius": 100, "log10_per_second": {"r²SCAN+rVV10": 1.8, "HSE06-D3(BJ)": 1.1, "rev-vdW-DF2": 3.1, "RPBE": 3.4}, "spread_in_decades": 2.0}, {"celsius": 200, "log10_per_second": {"r²SCAN+rVV10": 4.3, "HSE06-D3(BJ)": 3.7, "rev-vdW-DF2": 5.2, "RPBE": 5.5}, "spread_in_decades": 1.5}, {"celsius": 300, "log10_per_second": {"r²SCAN+rVV10": 5.8, "HSE06-D3(BJ)": 5.3, "rev-vdW-DF2": 6.7, "RPBE": 6.8}, "spread_in_decades": 1.4}, {"celsius": 400, "log10_per_second": {"r²SCAN+rVV10": 7.0, "HSE06-D3(BJ)": 6.5, "rev-vdW-DF2": 7.6, "RPBE": 7.8}, "spread_in_decades": 1.1}]}, {"of": "Backwards from the path's end over the saddle. The molecule can desorb instead, so this doesn't rank gases by how readily they react.", "rates": [{"celsius": 100, "log10_per_second": {"r²SCAN+rVV10": 7.9, "HSE06-D3(BJ)": 7.2, "rev-vdW-DF2": 8.4, "RPBE": 8.6}, "spread_in_decades": 1.2}, {"celsius": 200, "log10_per_second": {"r²SCAN+rVV10": 9.0, "HSE06-D3(BJ)": 8.4, "rev-vdW-DF2": 9.4, "RPBE": null}, "spread_in_decades": 1.0}, {"celsius": 300, "log10_per_second": {"r²SCAN+rVV10": 9.7, "HSE06-D3(BJ)": 9.2, "rev-vdW-DF2": 10.0, "RPBE": null}, "spread_in_decades": 0.8}, {"celsius": 400, "log10_per_second": {"r²SCAN+rVV10": 10.2, "HSE06-D3(BJ)": 9.8, "rev-vdW-DF2": 10.5, "RPBE": null}, "spread_in_decades": 0.7}]}]}, "notes": ["In the search for the lowest product the protons around the graft could move. So its bridging O usually keeps an H, with a neighbouring group having lost one instead, and the graft can gain a further bond to the surface. The equation shows neither.", "HSE06-D3(BJ)'s exact exchange is on VASP's coarser grid (PRECFOCK = Fast). "], "states": {"about": "All of these are r²SCAN+rVV10's, unless a key names another method. An atom's number is its place in the cell, and a bonded neighbour is any atom within about 1.3 times the sum of the covalent radii, which at a saddle can be a mere contact. Energies count from the surface before the step, with any arriving gas far away. An imaginary wavenumber is from DFT's curvature along a direction that the optimiser's model gave, so its size is roughly a lower limit. Stiff vibrations are the harmonic ones above 1300 cm⁻¹, of the atoms around the reacting bonds alone. A slab's gap and edges are those of the whole thin slab at its k-points, surface states and underside included, so they aren't the material's own. Where a molecule has no bound empty level, its LUMO is a state of its box. The dipole is the whole cell's, and is positive where its positive end is on top. Bader's charges are from VASP's smooth valence density, in basins that critic2 found, and in tests lay up to 0.23 e from those of our DFT code (about 6% of Si's, and 10% of H's). ", "in_order": [{"state": "the surface before the step", "is": "a minimum", "lengths_Å": {"O114–H116": 0.96}, "stiff_vibrations_per_cm": [3798], "bonded_neighbours_Å": {"O114": "H116 0.96, In110 2.02", "H116": "O114 0.96"}, "bader_charges_e": {"O114": -1.26, "H116": 0.65}, "gap_eV": {"r²SCAN+rVV10": 5.02, "HSE06-D3(BJ)": 6.17}, "band_edges_from_the_vacuum_eV": {"r²SCAN+rVV10": {"highest_filled": -7.62, "lowest_empty": -2.6}, "HSE06-D3(BJ)": {"highest_filled": -8.52, "lowest_empty": -2.35}}, "dipole_e_Å": 0.24}, {"state": "the arriving gas", "is": "a molecule of TiC₄H₁₂O₄", "lengths_Å": {"Ti117–O124": 1.8}, "stiff_vibrations_per_cm": [1463, 1479, 1481, 2975, 3043, 3049], "bonded_neighbours_Å": {"Ti117": "O129 1.80, O134 1.80, O119 1.80, O124 1.80", "O124": "C123 1.40, Ti117 1.80"}, "bader_charges_e": {"Ti117": 2.24, "O124": -1.16}, "homo_lumo_gap_eV": {"r²SCAN+rVV10": 4.83, "HSE06-D3(BJ)": 6.11}}, {"state": "the adsorbed complex", "is": "a minimum off the path, the lowest that was found with the gas whole, which may lie at another site", "energy_eV": -2.12, "lengths_Å": {"Ti117–O124": 2.04, "Ti117–O114": 2.04, "O124–In110": 2.13}, "stiff_vibrations_per_cm": [1460, 1478, 1490, 2987, 3060, 3071, 3520], "bonded_neighbours_Å": {"In110": "O98 2.02, O111 2.02, O114 2.10, O124 2.13, O104 2.36", "O114": "H116 0.98, Ti117 2.04, In110 2.10", "Ti117": "O119 1.78, O129 1.79, O134 1.91, O124 2.04, O114 2.04", "O124": "C123 1.42, Ti117 2.04, In110 2.13"}, "bader_charges_e": {"In110": 1.97, "O114": -1.27, "Ti117": 2.27, "O124": -1.21, "sum over the atoms from the gas": 0.05}, "gap_eV": {"r²SCAN+rVV10": 4.19, "HSE06-D3(BJ)": 5.49}, "dipole_e_Å": 0.39, "other_bonds_since_the_reactants": "In110–O124 formed"}, {"state": "the path's start", "is": "a minimum", "energy_eV": -1.8, "lengths_Å": {"H116–O124": 2.27, "Ti117–O114": 2.06, "O114–H116": 0.97, "Ti117–O124": 1.85}, "other_bonds_since_the_reactants": "In110–O134 formed"}, {"state": "the saddle", "is": "a saddle", "energy_eV": -1.17, "lengths_Å": {"H116–O124": 1.18, "Ti117–O114": 1.97, "O114–H116": 1.25, "Ti117–O124": 2.04}, "angles_deg": {"O114–H116–O124": 137, "Ti117–O124–H116": 76, "H116–O114–Ti117": 78, "O124–Ti117–O114": 69}, "imaginary_wavenumber_per_cm": 1033, "stiff_vibrations_per_cm": [1457, 1472, 1484, 1786, 2992, 3066, 3077], "bonded_neighbours_Å": {"O114": "H116 1.25, Ti117 1.97, In110 2.05", "H116": "O124 1.18, O114 1.25, Ti117 2.09", "Ti117": "O119 1.79, O129 1.79, O114 1.97, O134 1.97, O124 2.04, H116 2.09", "O124": "H116 1.18, C123 1.42, Ti117 2.04"}, "bader_charges_e": {"O114": -1.22, "H116": 0.65, "Ti117": 2.25, "O124": -1.2}, "gap_eV": {"r²SCAN+rVV10": 4.37, "HSE06-D3(BJ)": 5.67}, "dipole_e_Å": 0.24, "other_bonds_since_the_reactants": "In110–O134 formed"}, {"state": "the path's end", "is": "a minimum", "energy_eV": -1.67, "lengths_Å": {"H116–O124": 0.98, "Ti117–O114": 1.81, "O114–H116": 2.39, "Ti117–O124": 2.11}, "stiff_vibrations_per_cm": [1390, 1455, 1481, 1488, 3020, 3103, 3137, 3419], "bonded_neighbours_Å": {"O114": "Ti117 1.81, In110 2.05", "H116": "O124 0.98", "Ti117": "O119 1.80, O129 1.81, O114 1.81, O134 2.02, O124 2.11", "O124": "H116 0.98, C123 1.43, Ti117 2.11"}, "bader_charges_e": {"O114": -1.16, "H116": 0.71, "Ti117": 2.25, "O124": -1.26}, "gap_eV": {"r²SCAN+rVV10": 4.28, "HSE06-D3(BJ)": 5.49}, "dipole_e_Å": 0.13, "other_bonds_since_the_reactants": "In110–O134 formed"}, {"state": "the surface after the step", "is": "a minimum", "lengths_Å": {"Ti117–O114": 1.77}, "bonded_neighbours_Å": {"O114": "Ti117 1.77, In110 2.06", "Ti117": "O114 1.77, O129 1.78, O119 1.81, O134 1.92"}, "bader_charges_e": {"O114": -1.12, "Ti117": 2.21}, "gap_eV": {"r²SCAN+rVV10": 4.32, "HSE06-D3(BJ)": 5.5}, "band_edges_from_the_vacuum_eV": {"r²SCAN+rVV10": {"highest_filled": -6.78, "lowest_empty": -2.46}, "HSE06-D3(BJ)": {"highest_filled": -7.58, "lowest_empty": -2.09}}, "dipole_e_Å": 0.09, "other_bonds_since_the_reactants": "In110–O134 formed"}, {"state": "the leaving gas", "is": "a molecule of CH₄O", "lengths_Å": {"H116–O124": 0.96}, "stiff_vibrations_per_cm": [1368, 1466, 1488, 1501, 2982, 3037, 3104, 3794], "bonded_neighbours_Å": {"H116": "O124 0.96", "O124": "H116 0.96, C123 1.42"}, "bader_charges_e": {"H116": 0.61, "O124": -1.17}, "homo_lumo_gap_eV": {"r²SCAN+rVV10": 6.38, "HSE06-D3(BJ)": 7.04}}]}, "structures": {"about": "Positions in Å of the reacting groups and the atoms that hold them, with the vacuum along +z. The slab is periodic in its plane, so two bonded atoms may be printed a cell apart. The minima and saddles are r²SCAN+rVV10's.", "the path's start": "In110 2.65 11.46 15.26; O114 3.51 9.61 15.73; H116 3.94 9.04 15.06; Ti117 1.98 8.54 16.61; C118 1.85 7.40 19.35; O119 2.49 7.98 18.24; H120 1.98 8.05 20.22; H121 0.78 7.26 19.15; H122 2.30 6.43 19.57; C123 2.36 5.89 15.47; O124 2.55 7.28 15.38; H125 1.32 5.65 15.75; H126 3.04 5.44 16.21; H127 2.57 5.44 14.49; C128 -0.85 8.22 15.67; O129 0.23 8.11 16.57; H130 -0.50 8.53 14.67; H131 -1.57 8.96 16.03; H132 -1.35 7.25 15.58; C133 0.25 11.05 17.21; O134 1.48 10.51 16.76; H135 -0.26 10.33 17.86; H136 -0.41 11.28 16.36; H137 0.43 11.97 17.77", "the saddle": "In110 2.64 11.59 15.29; O114 3.30 9.75 15.88; H116 3.21 8.64 15.31; Ti117 1.68 8.98 16.69; C118 1.41 7.46 19.21; O119 2.08 8.27 18.28; H120 1.30 8.00 20.16; H121 0.41 7.18 18.85; H122 1.98 6.54 19.39; C123 2.78 6.39 15.45; O124 2.44 7.75 15.26; H125 1.90 5.84 15.83; H126 3.60 6.28 16.17; H127 3.08 5.94 14.50; C128 -1.01 8.44 15.37; O129 -0.01 8.49 16.35; H130 -0.60 8.61 14.37; H131 -1.77 9.21 15.56; H132 -1.49 7.46 15.39; C133 -0.04 11.47 17.00; O134 1.25 10.90 16.84; H135 -0.65 10.85 17.66; H136 -0.54 11.56 16.03; H137 0.06 12.47 17.45", "the path's end": "In110 2.58 11.67 15.33; O114 3.47 9.86 15.69; H116 3.82 7.62 14.93; Ti117 2.17 8.92 16.53; C118 1.96 7.50 19.09; O119 2.66 8.26 18.13; H120 1.88 8.07 20.02; H121 0.94 7.26 18.74; H122 2.49 6.57 19.29; C123 2.74 5.97 15.38; O124 2.95 7.38 15.31; H125 1.69 5.81 15.62; H126 3.37 5.52 16.16; H127 2.96 5.51 14.42; C128 -0.64 8.42 15.33; O129 0.50 8.32 16.14; H130 -0.40 8.74 14.32; H131 -1.35 9.14 15.76; H132 -1.14 7.44 15.28; C133 0.13 11.11 17.34; O134 1.44 10.77 16.92; H135 -0.31 10.29 17.91; H136 -0.51 11.32 16.47; H137 0.17 12.00 17.98"}, "notes_on_the_results": {"doubts": ["This path's product lies 0.7 eV above the lowest that was found in r²SCAN+rVV10, so the rise to it is this path's alone, and the step's may be far lower.", "The prepared hydroxide is metastable. "]}, "run_times": ["search for the lowest product with the learned potential PET-MAD and D3(BJ), 4 runs (121 to 137 atoms): 471 to 907 s each on 16 vCPUs (AMD EPYC, Intel Xeon).", "first guesses at the step's saddles with the learned potential PET-MAD and D3(BJ), 4 runs (121 to 137 atoms): 348 to 639 s each on 16 vCPUs (AMD EPYC, Intel Xeon).", "relaxations with a learned potential, and not DFT, 5 runs (116 to 137 atoms): 27 to 58 s each on one shared H100.", "checks of the proposed structures with the learned potential PET-MAD and D3(BJ), 5 runs (121 to 137 atoms): 50 to 691 s each on 8 vCPUs (AMD EPYC, Intel Xeon).", "r²SCAN+rVV10 relaxation in VASP, with the learned potential PET-MAD choosing the steps (112 atoms): 765 s on 16 vCPUs (AMD EPYC).", "r²SCAN+rVV10 single point in VASP, after a rough start in RPBE, 32 runs (112 to 137 atoms): 227 to 1,442 s each on 32 vCPUs (AMD EPYC, Intel Xeon).", "r²SCAN+rVV10 relaxation of a molecule in VASP, with the learned potential PET-MAD choosing the steps, 5 runs (3 to 21 atoms): 65 to 6,990 s each on 8 vCPUs (AMD EPYC, Intel Xeon).", "r²SCAN+rVV10 single point of a molecule in VASP, after a rough start in RPBE, 5 runs (3 to 21 atoms): 84 to 286 s each on 8 vCPUs (AMD EPYC, Intel Xeon).", "r²SCAN+rVV10 relaxation in VASP, with the learned potential PET-MAD choosing the steps, 28 runs (116 to 137 atoms): 259 to 2,395 s each on 32 vCPUs (AMD EPYC, Intel Xeon).", "search for the step's paths with the learned potential PET-MAD and D3(BJ) (137 atoms): 5,239 s on 16 vCPUs (Intel Xeon).", "searches for saddles and their ends with a learned potential, and not DFT, 3 runs (137 atoms): 36 to 116 s each on one shared H100.", "turning groups about their bonds, with no energies: 4 s on 4 vCPUs (AMD EPYC).", "r²SCAN+rVV10 search for saddles and their ends in VASP, with the learned potential PET-MAD choosing the steps (137 atoms): 18,433 s on 32 vCPUs (AMD EPYC).", "relaxations with the learned potential PET-MAD and D3(BJ), 2 runs (131 atoms): 135 to 255 s each on 16 vCPUs (AMD EPYC).", "rev-vdW-DF2 single point in VASP, after a rough start in RPBE, 6 runs (116 to 137 atoms): 223 to 1,619 s each on 16 vCPUs (AMD EPYC, Intel Xeon).", "RPBE single point in VASP, after a rough start in RPBE, 6 runs (116 to 137 atoms): 238 to 953 s each on 16 vCPUs (AMD EPYC, Intel Xeon).", "HSE06-D3(BJ) single point in VASP, after a rough start in RPBE, 6 runs (116 to 137 atoms): 366 to 8,201 s each on 32 vCPUs (AMD EPYC, Intel Xeon).", "rev-vdW-DF2 single point of a molecule in VASP, after a rough start in RPBE, 2 runs (6 to 21 atoms): 28 to 176 s each on 8 vCPUs (AMD EPYC, Intel Xeon).", "RPBE single point of a molecule in VASP, after a rough start in RPBE, 2 runs (6 to 21 atoms): 24 to 66 s each on 8 vCPUs (AMD EPYC).", "HSE06-D3(BJ) single point of a molecule in VASP, after a rough start in RPBE, 2 runs (6 to 21 atoms): 32 to 141 s each on 8 vCPUs (AMD EPYC, Intel Xeon).", "r²SCAN+rVV10 force constants by finite differences in VASP, 5 runs (116 to 137 atoms): 1,786 to 6,945 s each on 32 vCPUs (AMD EPYC, Intel Xeon).", "r²SCAN+rVV10 force constants by finite differences in VASP, 2 runs (6 to 21 atoms): 934 to 5,525 s each on 8 vCPUs (AMD EPYC)."]}